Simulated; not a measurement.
{"formula": "Ta2VSe6", "space_group": "C2/m", "property": "electric field gradients and quadrupole couplings", "method": {"name": "r²SCAN+rVV10", "program": "dft", "known_error": "In our tests on 74 crystals, none a known magnet or with a U, 83 quadrupole couplings lay typically 10% from the measured ones, but small ones can be far off, and in four salts with nearly degenerate d orbitals Fe's Mössbauer splittings were mostly 1.6 to 3 times too large."}, "notes": ["The gradients are for atoms at rest. Vzz is the tensor's principal value of largest size. A coupling is the size of eQVzz/h, for the isotope's tabulated quadrupole moment Q (Stone, IAEA, INDC(NDS)-0833, 2021). A site's number counts its element's sites in the structure's order.", "Spin–orbit coupling is left out, which can move the gradients at and beside Ta. In our tests it moved some heavy elements' by next to nothing, and Bi's in Bi₂Se₃ by over half.", "The gradients are those of the magnetic state, whose order, uneven filling of the orbitals or slight distortion can give a site a gradient or an asymmetry that the structure's symmetry forbids. Where it makes a site's atoms differ, the largest is given. An NQR line leaves out the hyperfine field of that order, which would split it.", "The remaining notes are on the crystal's structure and ground state.", "Without a U, r²SCAN+rVV10 can turn an insulating sulfide or selenide with moments into a metal, as r²SCAN did GaV₄S₈ in our tests, though most such metals had no gap in HSE06 either.", "r²SCAN+rVV10 can give a metal moments that are too large, or that the real one lacks, and can choose the wrong order."], "caution": "Some of these results are doubtful; see the notes after them.", "values": {"sites": {"Ta": {"Vzz_1e21_V_per_m2": -14.1, "asymmetry": 0.27, "isotope": "181Ta", "quadrupole_coupling_size_MHz": 1078, "highest_NQR_line_MHz": 229}, "V": {"Vzz_1e21_V_per_m2": -2.43, "asymmetry": 0.6, "Vzz_axis": "at 53° to its shortest bond (to Se)", "isotope": "51V", "quadrupole_coupling_size_MHz": 3.05, "highest_NQR_line_MHz": 0.63}, "Se1": {"Vzz_1e21_V_per_m2": -6.49, "asymmetry": 0.68}, "Se2": {"Vzz_1e21_V_per_m2": 5.38, "asymmetry": 0.77}, "Se3": {"Vzz_1e21_V_per_m2": -9.89, "asymmetry": 0.17}}}, "structure": {"cell": {"a": 16.34, "b": 3.529, "c": 7.545, "beta": 108.63}, "sites": [["Ta", "4i", 0.3499, 0, 0.6862], ["V", "2a", 0, 0, 0], ["Se", "4i", 0.1649, 0, 0.0792], ["Se", "4i", 0.1719, 0, 0.577], ["Se", "4i", 0.5059, 0, 0.7521]], "relaxed_in": "r²SCAN+rVV10", "starting_structure": "a calculated one from the Alexandria database"}, "ground_state": {"method": "r²SCAN+rVV10", "program": "dft", "energy_above_hull_meV_per_atom": 0, "magnetic_order": "antiferromagnetic"}, "notes_on_the_results": {"notes": ["By Löwdin's projections, V's d orbitals hold 3.81 electrons, and dxy + dx²−y² − (dxz + dyz)/2 − dz² is −0.07, with z along the axis of Vzz. These counts move charge from anions to cations, so they compare only between sites with like neighbours, and to about 0.03 electron. A positive imbalance makes Vzz more positive, but uneven p orbitals, which aren't counted, often outweigh it.", "At Ta, Se1, Se2 and Se3, a coarser mesh of k-points may change the gradient by up to a quarter, or by 0.04 × 10²¹ V/m² where it is small.", "The remaining notes are on the crystal's structure and ground state.", "In its magnetic order, a distortion strains the crystal by up to 0.3% and shifts atoms by up to 0.07 Å, which is averaged out in the structure that is given."]}, "run_times": {"this_property": ["r²SCAN+rVV10 single point with electric field gradients, 2 runs (18 atoms, spin-polarised): 1.7 min (240 k-points) and 2.3 min (504 k-points) on 16 vCPUs (AMD EPYC).", "r²SCAN+rVV10 single point (18 atoms, 320 k-points, spin-polarised): 2.9 min on 16 vCPUs (AMD EPYC).", "Together these used 1.8 vCPU-hours."]}}